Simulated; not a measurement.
{"formula": "C21H15ClO", "space_group": "Cc", "property": "effective masses", "method": {"name": "r²SCAN+rVV10 without spin–orbit coupling or phonons, as the bare bands' conductivity masses, averaged over each edge's carriers at 300 K", "program": "The DFT code and BoltzTraP2 26.3.1"}, "notes": ["A carrier's mass is the harmonic mean over directions.", "The distance to the next band is the least at one k-point, among the states within 0.1 eV of the edge.", "A density-of-states mass gives the effective density of states at 300 K, and can lie under the conductivity mass where a band isn't parabolic.", "Values are capped at 50 mₑ. A heavier mass is only rough, and the interpolation's noise can make it far too light.", "Coordinates of k are in the reciprocal axes of the conventional cell.", "The remaining notes are on the crystal's structure and ground state.", "In a crystal of molecules, the gap in r²SCAN+rVV10 was typically 35 to 45% narrower than by G₀W₀ in our tests."], "caution": "Some of these results are doubtful; see the notes after them.", "values": {"electron_mass_mₑ": 7.4, "electron_masses_by_direction_mₑ": {"along c": 5.8, "along b": 6.0, "normal to the bc plane": 15}, "electron_density_of_states_mass_mₑ": 4.1, "effective_density_of_conduction_states_at_300_K_per_cm3": 2.1e+20, "conduction_bottom_at": "zone-boundary point k = (1, 0, 0)", "distance_to_the_next_conduction_band_eV": 0.23, "hole_mass_mₑ": "over 50", "hole_masses_by_direction_mₑ": {"along c": 34, "along b": "over 50", "normal to the bc plane": "over 50"}, "hole_density_of_states_mass_mₑ": 21, "effective_density_of_valence_states_at_300_K_per_cm3": 2.4e+21, "valence_top_at": "near k = (0.67, 0.22, −0.39)", "distance_to_the_next_valence_band_eV": 0.0}, "structure": {"cell": {"a": 36.501, "b": 6.982, "c": 5.894, "beta": 92.64}, "sites": [["C", "4a", 0, 0.1625, 0], ["C", "4a", 0.0137, 0.334, 0.5881], ["C", "4a", 0.0354, 0.1679, 0.9238], ["C", "4a", 0.0431, 0.2515, 0.7148], ["C", "4a", 0.0806, 0.2524, 0.6304], ["C", "4a", 0.0876, 0.326, 0.4153], ["C", "4a", 0.1108, 0.1798, 0.7605], ["C", "4a", 0.1226, 0.3291, 0.336], ["C", "4a", 0.1459, 0.1842, 0.6823], ["C", "4a", 0.1527, 0.2591, 0.4672], ["C", "4a", 0.1885, 0.2599, 0.3709], ["C", "4a", 0.2209, 0.2166, 0.4763], ["C", "4a", 0.2544, 0.2141, 0.3462], ["C", "4a", 0.2904, 0.2287, 0.4735], ["C", "4a", 0.2936, 0.307, 0.6914], ["C", "4a", 0.322, 0.1721, 0.3667], ["C", "4a", 0.3278, 0.332, 0.7998], ["C", "4a", 0.3564, 0.193, 0.4742], ["C", "4a", 0.3588, 0.2745, 0.6902], ["C", "4a", 0.4711, 0.2588, 0.3693], ["C", "4a", 0.4783, 0.1711, 0.1644], ["H", "4a", 0.0179, 0.4043, 0.4279], ["H", "4a", 0.0572, 0.1034, 0.0287], ["H", "4a", 0.0654, 0.3816, 0.3065], ["H", "4a", 0.107, 0.1182, 0.9262], ["H", "4a", 0.1271, 0.3874, 0.1689], ["H", "4a", 0.1683, 0.1258, 0.7882], ["H", "4a", 0.189, 0.299, 0.1921], ["H", "4a", 0.2233, 0.1825, 0.6559], ["H", "4a", 0.2696, 0.3507, 0.7793], ["H", "4a", 0.3192, 0.1107, 0.198], ["H", "4a", 0.3303, 0.395, 0.9675], ["H", "4a", 0.3809, 0.1473, 0.3925], ["H", "4a", 0.4435, 0.2655, 0.4281], ["H", "4a", 0.4563, 0.1047, 0.0626], ["H", "4a", 0.495, 0.4046, 0.6614], ["O", "4a", 0.2531, 0.2027, 0.1376], ["Cl", "4a", 0.4014, 0.3043, 0.8287]], "relaxed_in": "r²SCAN+rVV10", "starting_structure": "a measured one from the Crystallography Open Database"}, "ground_state": {"method": "r²SCAN+rVV10", "program": "dft", "energy_above_hull_meV_per_atom": 194, "magnetic_order": "none"}, "notes_on_the_results": {"notes": ["Holes, whose edge lies at a point near k = (0.67, 0.22, −0.39): 33.9 mₑ along c, 68 along b and 90 normal to the bc plane, with a harmonic mean of 54. Their density-of-states mass, with all bands and valleys, is 21.0 mₑ. At the edge's own wavevector, the next band lies 0.02 eV lower. Among the states within 0.1 eV of the edge, that vertical distance falls to zero.", "HSE06 puts the valence top at zone-boundary point k = (1, 0, −0.5), so the holes' masses may differ from these.", "The remaining notes are on the crystal's structure and ground state.", "Its volume ends 7% smaller than in the measured structure from which it began. The calculation leaves out thermal and zero-point expansion."], "on_the_method": {"known_error": "We have no test on crystals of molecules or on bands as narrow as its electrons' and holes', whose masses depend strongly on the functional, and whose real carriers often hop as small polarons."}}, "run_times": {"this_property": ["r²SCAN+rVV10 single point with band energies, 6 runs (76 atoms, 20 k-points): from 26 s (bands at 1 k-point) to 5.3 min (bands at 320 k-points) on 16 vCPUs (Intel Xeon), summing to 15 min.", "BoltzTraP2, band interpolation and Boltzmann transport (76 atoms, 6 bands, 154 irreducible k-points): 3 s on 4 vCPUs (Intel Xeon).", "Together these used 3.9 vCPU-hours."]}}